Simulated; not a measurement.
{"formula": "LaY3Ti4O12", "space_group": "Pm", "property": "band gap", "method": {"name": "HSE06, without phonons or spin–orbit coupling", "program": "dft", "known_error": "In our tests on seven magnetic oxides of Ti or V, HSE06's gap was 0.9 to 2.2 eV wider than the measured one."}, "notes": ["The least direct gap is taken within one spin.", "HSE06's band edges were sought on its k-mesh, at points where the ground state's bands lie at or near their edges, and where its own levels pointed to a narrower gap. So a place that symmetry doesn't fix is usually taken from those bands, and is only rough.", "HSE06 can hold up moments and open a false gap in a compound that is really a metal, as many with one d electron or a mixed valence are.", "Coordinates of k are in the reciprocal axes of the conventional cell.", "The remaining notes are on the crystal's structure and ground state.", "r²SCAN+U can choose the wrong magnetic order, or give one to a crystal that really has none.", "A U can give moments to a compound with one d electron that really has none, as it does the metal SrVO₃, and VO₂, whose ions really pair."], "values": {"band_gap_eV": 2.07, "gap_type": "indirect", "valence_top_at": "near k = (0.07, 0.33, −0.29)", "conduction_bottom_at": "Γ", "least_direct_gap_eV": 2.1, "least_direct_gap_at": "Γ", "sizes_of_the_largest_moments_within_atomic_spheres_μB": {"Ti": 0.67}}, "structure": {"cell": {"a": 5.4, "b": 7.679, "c": 5.739, "beta": 90.07}, "sites": [["La", "1a", 0.0008, 0, 0.0023], ["Y", "1a", 0.4608, 0, 0.4928], ["Y", "1b", 0.5015, 0.5, 0.6359], ["Y", "1b", 0.9574, 0.5, 0.1442], ["Ti", "2c", 0.4797, 0.2554, 0.0654], ["Ti", "2c", 0.984, 0.2526, 0.5677], ["O", "1a", 0.5758, 0, 0.1068], ["O", "1a", 0.8625, 0, 0.5871], ["O", "1b", 0.103, 0.5, 0.5274], ["O", "1b", 0.3534, 0.5, 0.0197], ["O", "2c", 0.1822, 0.2031, 0.2673], ["O", "2c", 0.2984, 0.1979, 0.7487], ["O", "2c", 0.6796, 0.311, 0.3721], ["O", "2c", 0.7877, 0.3105, 0.8758]], "relaxed_in": "r²SCAN+U (U = 1.4 eV on Ti)", "starting_structure": "a calculated one from the Materials Project"}, "ground_state": {"method": "r²SCAN+U", "program": "dft", "energy_above_hull_meV_per_atom": 10, "band_gap_eV": 1.12, "magnetic_order": "ferromagnetic"}, "notes_on_the_results": {"notes": ["Both edges belong to the majority spin."]}, "run_times": {"this_property": ["HSE06 single point with band energies (20 atoms, 36 k-points, bands at 7 k-points, spin-polarised): 87 s on 16 vCPUs (AMD EPYC)."]}}